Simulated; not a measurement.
{"material": "amorphous SiO₂/largely crystalline HfO₂ with an oxide layer of 75% Th and 25% Mg", "family": "dipole layers between amorphous silica and largely crystalline hafnia", "design": {"dopant": "Th", "codopant": "Mg", "share": 25}, "added_cations_1e14_per_cm2": {"Mg": 1.81, "Th": 5.44}, "method": "Learned potentials made this structure. NEP89 quenched the two films, and PET-MAD relaxed them, and then, with every mass set to 25 u, melted the middle of the stack at 5000 K, held it at 3200 K for 4.5 ps, cooled it to 1400 K in 9 ps and then to 100 K, and relaxed it. r²SCAN at 500 eV (PAW, Γ point, dipole correction) then relaxed it for up to 12 steps, towards 0.12 eV/Å. Atoms tagged 0 stayed where the potentials put them, and those tagged 2 moved as one body. The undoped stacks' and crystalline oxides' values were calculated beforehand in the DFT code, with the same PAW files. A threshold shift is the vacuum step of a blank, which is the same stack with a layer of HfO₂, less this stack's.", "check_against_measurements": "This method missed its check: for six elements, differences between mean shifts were 0.32 V off, where 0.25 was allowed and predicting no change gives 0.44. That supports a large change's direction, and not its size. The other quantities are unchecked. No measured shift was compared for Th.", "limits": "There is no silicon channel, gate metal or fixed charge, and the layer was put at the interface by hand. The potentials have no explicit long-range electrostatics. PET-MAD's energies favour large dipoles more than r²SCAN's do, so it probably exaggerates differences between layers. The slab's free faces can set its gap. The melt's height is fixed by an assumed volume for each oxide, which the added thickness mostly repeats.", "note": "This is one small glass. Its step scatters from glass to glass by 0.6 to 1.2 V, depending on the layer, so only the mean of many is a prediction. A state's shares are as the DFT code divides it among the atoms, and another division would give other shares.", "zero_of_the_shifts": "The blank only adds HfO₂ to HfO₂, which should shift nothing, yet its vacuum step lies 0.26 ± 0.05 V from that of the stack with no layer, for an unknown cause. So the zero of these shifts is unsure by about that much, and those from the blank were mostly more negative than the measured ones.", "threshold_shift_of_all_cells_V": {"mean": -0.426, "standard_error": 0.066, "cells": 126, "mean_from_the_stack_with_no_layer": -0.151}, "r2SCAN": {"vacuum_step_hafnia_less_silica_eV": -1.712, "slab_gap_eV": 3.868, "highest_filled_state_shares": {"O": 0.94, "Si": 0.03, "Hf": 0.0, "Th": 0.02, "Mg": 0.01}, "lowest_empty_state_shares": {"O": 0.4, "Si": 0.0, "Hf": 0.57, "Th": 0.03, "Mg": 0.0}, "threshold_shift_V": 0.323, "largest_force_left_eV_per_angstrom": 0.12, "dopants": {"Mg": {"effective_coordination_number": 3.91, "oxygen_bond_angstrom": 1.958, "share_of_its_oxygens_on_Si": 0.25, "share_of_its_oxygens_on_Hf": 0.75}, "Th": {"effective_coordination_number": 5.71, "oxygen_bond_angstrom": 2.367, "share_of_its_oxygens_on_Si": 0.31, "share_of_its_oxygens_on_Hf": 0.65}}, "Si_O_Si_bridges": 41, "oxygens_on_one_Si": 14, "O_O_bonds": 0}, "structure_from_the_learned_potentials": {"cell_angstrom": [10.5, 10.5, 29.0], "elements": "O O O Si O O Si Si O O O O O O Si O O Si Si O O O Si O O Si Si Si Si O O O Si Si O O O O O O O O O Si O Si O O O O O O Si Si Si O Si O Si O Si O O Si O Si Si O O O O O O O Hf O O O Hf O O O Hf O O O O Hf Hf Hf O Hf Hf Hf O Hf Hf O Hf O Hf Hf O O O Hf Hf O O O O O Hf O O O Hf O O O Hf Hf O Hf O Hf Hf O O O O O O O O O Hf O O O O O O O O O Th O O O Th Mg Th O O Th O O O Mg Th O Th O O O", "tags": "0010101110110011100001100000111101010111100011001100110001111111000011002121222112111212221121211121112122122111121222122221211111122211222212121111111111111111111111", "positions_angstrom": [[1.993, 1.491, 8.765], [4.124, 2.274, 7.368], [5.484, 4.147, 14.468], [9.264, 4.665, 5.844], [0.786, 8.384, 9.887], [5.684, 2.677, 5.337], [4.766, 9.955, 9.42], [3.335, 1.626, 13.063], [3.694, 3.352, 9.632], [8.797, 4.752, 7.399], [8.673, 9.016, 10.07], [0.816, 5.792, 9.664], [2.145, 7.383, 7.828], [10.11, 0.345, 8.521], [6.683, 5.433, 10.57], [2.0, 8.431, 12.197], [2.268, 5.622, 11.867], [0.971, 0.713, 7.758], [4.201, 2.12, 5.762], [4.209, 0.537, 5.4], [8.827, 8.846, 5.854], [4.104, 2.695, 12.073], [8.684, 10.33, 9.104], [0.707, 1.694, 6.475], [6.186, 9.282, 5.833], [2.077, 8.446, 6.596], [9.853, 7.606, 6.163], [4.667, 9.713, 6.221], [5.936, 8.289, 13.407], [10.42, 6.962, 11.893], [7.48, 4.835, 11.824], [6.716, 4.736, 9.061], [0.854, 7.152, 8.793], [7.823, 2.302, 10.735], [7.365, 2.613, 7.468], [5.13, 5.564, 11.052], [4.688, 10.034, 7.81], [3.559, 9.185, 10.195], [1.915, 2.254, 13.542], [0.596, 5.286, 16.611], [4.512, 8.438, 12.605], [10.065, 7.369, 7.79], [2.804, 2.816, 5.19], [7.881, 3.848, 8.385], [4.652, 0.956, 9.993], [4.701, 2.452, 10.537], [1.689, 9.894, 7.2], [1.978, 3.761, 7.466], [10.334, 9.785, 12.132], [7.271, 6.889, 10.16], [3.549, 8.567, 5.92], [7.71, 10.076, 7.857], [3.33, 9.2, 11.8], [0.734, 5.59, 11.32], [2.926, 2.761, 8.335], [8.186, 3.61, 5.171], [1.425, 3.113, 6.081], [6.084, 9.23, 9.962], [0.513, 8.444, 11.504], [6.192, 9.391, 14.542], [7.283, 8.392, 10.649], [7.907, 0.885, 9.999], [7.11, 8.425, 12.276], [2.028, 6.14, 16.135], [9.304, 6.249, 5.427], [7.235, 2.443, 5.845], [7.643, 9.903, 6.246], [7.726, 0.898, 5.555], [8.662, 3.246, 9.69], [10.486, 4.324, 11.882], [0.268, 4.088, 5.51], [0.856, 7.983, 5.612], [8.364, 4.93, 23.777], [9.552, 3.313, 18.226], [1.82, 3.178, 23.401], [7.212, 1.484, 19.329], [8.362, 1.431, 23.772], [0.349, 10.179, 22.015], [9.735, 8.428, 22.302], [4.243, 2.665, 17.788], [9.429, 8.551, 20.208], [0.347, 3.18, 22.013], [7.547, 9.652, 16.027], [9.566, 8.996, 16.033], [9.519, 4.965, 20.182], [3.072, 10.185, 21.817], [1.774, 9.042, 18.613], [1.821, 10.178, 23.403], [1.821, 6.677, 23.396], [7.072, 6.678, 23.404], [4.142, 4.835, 20.091], [3.313, 3.011, 19.652], [4.487, 8.43, 22.299], [3.137, 10.15, 19.577], [3.115, 8.43, 23.769], [8.59, 10.288, 19.531], [0.354, 5.121, 18.684], [1.182, 0.165, 15.045], [7.068, 3.178, 23.401], [4.12, 8.374, 20.145], [8.188, 3.208, 19.77], [9.279, 3.886, 16.079], [0.672, 1.429, 23.829], [5.671, 6.568, 18.261], [3.115, 4.928, 23.767], [9.735, 1.428, 22.301], [0.495, 1.778, 18.505], [5.924, 8.432, 23.829], [5.597, 3.177, 22.011], [4.209, 1.572, 14.439], [9.652, 1.522, 20.164], [6.25, 2.766, 10.726], [5.582, 1.174, 18.124], [3.074, 6.68, 21.813], [4.426, 10.154, 18.103], [5.599, 6.68, 22.015], [4.482, 1.428, 22.301], [0.674, 4.931, 23.827], [5.708, 6.811, 14.095], [8.323, 10.179, 21.818], [7.07, 10.179, 23.401], [9.733, 4.929, 22.302], [8.365, 8.428, 23.775], [9.493, 6.975, 16.229], [0.674, 8.426, 23.828], [3.773, 6.598, 19.208], [0.907, 9.606, 16.68], [8.998, 3.078, 14.29], [9.959, 7.013, 18.259], [10.01, 0.057, 18.051], [6.925, 4.646, 19.667], [8.322, 6.679, 21.819], [0.349, 6.678, 22.007], [5.923, 4.928, 23.826], [6.426, 0.907, 16.354], [4.484, 1.394, 20.124], [4.486, 4.928, 22.297], [5.921, 1.428, 23.828], [3.068, 3.174, 21.814], [3.114, 1.43, 23.777], [1.725, 6.243, 19.497], [8.319, 3.182, 21.817], [7.407, 9.498, 18.173], [5.601, 10.18, 22.008], [8.435, 0.502, 14.733], [7.503, 7.559, 16.11], [6.224, 5.646, 16.117], [0.342, 2.53, 16.245], [1.237, 7.588, 15.958], [3.191, 6.284, 17.262], [2.494, 2.357, 15.859], [0.634, 7.864, 19.562], [6.749, 2.206, 14.413], [1.705, 3.572, 18.526], [7.295, 3.474, 16.232], [4.083, 5.349, 12.914], [8.329, 5.505, 17.334], [3.206, 0.234, 12.307], [1.927, 1.395, 19.886], [8.987, 4.724, 12.963], [7.71, 6.642, 19.345], [1.987, 0.824, 17.387], [10.188, 1.067, 13.468], [9.068, 5.584, 14.836], [2.666, 5.249, 14.958], [8.241, 1.996, 12.258]]}, "structure_after_r2SCAN": {"cell_angstrom": [10.5, 10.5, 29.0], "elements": "O O O Si O O Si Si O O O O O O Si O O Si Si O O O Si O O Si Si Si Si O O O Si Si O O O O O O O O O Si O Si O O O O O O Si Si Si O Si O Si O Si O O Si O Si Si O O O O O O O Hf O O O Hf O O O Hf O O O O Hf Hf Hf O Hf Hf Hf O Hf Hf O Hf O Hf Hf O O O Hf Hf O O O O O Hf O O O Hf O O O Hf Hf O Hf O Hf Hf O O O O O O O O O Hf O O O O O O O O O Th O O O Th Mg Th O O Th O O O Mg Th O Th O O O", "tags": "0010101110110011100001100000111101010111100011001100110001111111000011002121222112111212221121211121112122122111121222122221211111122211222212121111111111111111111111", "positions_angstrom": [[1.993, 1.491, 8.765], [4.124, 2.274, 7.368], [5.258, 4.319, 14.521], [9.264, 4.665, 5.844], [0.825, 8.378, 9.885], [5.684, 2.677, 5.337], [4.812, 9.863, 9.402], [3.415, 1.732, 13.025], [3.692, 3.265, 9.669], [8.797, 4.752, 7.399], [8.721, 9.007, 10.025], [0.814, 5.775, 9.622], [2.145, 7.383, 7.828], [10.11, 0.345, 8.521], [6.675, 5.496, 10.539], [2.059, 8.45, 12.2], [2.309, 5.543, 11.782], [0.971, 0.713, 7.758], [4.201, 2.12, 5.762], [4.209, 0.537, 5.4], [8.827, 8.846, 5.854], [4.417, 2.631, 12.056], [8.702, 10.312, 9.08], [0.707, 1.694, 6.475], [6.186, 9.282, 5.833], [2.077, 8.446, 6.596], [9.853, 7.606, 6.163], [4.667, 9.713, 6.221], [5.978, 8.526, 13.351], [10.496, 6.959, 11.879], [7.189, 4.814, 11.938], [6.773, 4.821, 9.036], [0.854, 7.152, 8.793], [7.82, 2.295, 10.63], [7.365, 2.613, 7.468], [5.129, 5.89, 10.807], [4.688, 10.034, 7.81], [3.546, 9.218, 10.185], [2.126, 2.647, 13.38], [0.796, 5.768, 16.286], [4.565, 8.784, 12.597], [10.065, 7.369, 7.79], [2.804, 2.816, 5.19], [7.881, 3.848, 8.385], [4.822, 0.848, 10.039], [4.784, 2.373, 10.466], [1.689, 9.894, 7.2], [1.978, 3.761, 7.466], [10.398, 9.844, 12.048], [7.592, 6.816, 10.322], [3.549, 8.567, 5.92], [7.71, 10.076, 7.857], [3.3, 9.348, 11.78], [0.778, 5.573, 11.265], [2.926, 2.761, 8.335], [8.186, 3.61, 5.171], [1.425, 3.113, 6.081], [6.089, 8.994, 9.843], [0.562, 8.47, 11.498], [6.272, 9.636, 14.461], [7.361, 8.362, 10.619], [7.924, 0.847, 9.994], [7.152, 8.558, 12.227], [2.212, 6.613, 15.834], [9.304, 6.249, 5.427], [7.235, 2.443, 5.845], [7.643, 9.903, 6.246], [7.726, 0.898, 5.555], [8.71, 3.251, 9.66], [10.433, 4.335, 11.772], [0.268, 4.088, 5.51], [0.856, 7.983, 5.612], [8.564, 5.514, 23.434], [9.757, 3.772, 17.905], [2.02, 3.762, 23.058], [7.441, 1.98, 18.997], [8.562, 2.015, 23.43], [0.548, 10.763, 21.673], [9.934, 9.012, 21.96], [4.46, 3.326, 17.47], [9.69, 9.105, 19.9], [0.546, 3.764, 21.671], [7.692, 9.964, 15.854], [9.693, 9.365, 15.799], [9.697, 5.496, 19.854], [3.271, 10.77, 21.475], [2.033, 9.485, 18.29], [2.02, 10.763, 23.06], [2.021, 7.261, 23.054], [7.271, 7.262, 23.062], [4.327, 5.417, 19.775], [3.477, 3.602, 19.334], [4.686, 9.014, 21.957], [3.334, 10.699, 19.205], [3.314, 9.015, 23.426], [8.819, 10.815, 19.232], [0.489, 5.612, 18.325], [1.165, 0.434, 14.669], [7.267, 3.762, 23.059], [4.323, 8.952, 19.826], [8.388, 3.755, 19.426], [9.407, 4.27, 15.786], [0.872, 2.014, 23.486], [5.815, 7.112, 18.007], [3.315, 5.512, 23.425], [9.934, 2.013, 21.959], [0.712, 2.259, 18.12], [6.123, 9.016, 23.487], [5.796, 3.762, 21.669], [4.236, 1.658, 14.421], [9.884, 2.06, 19.836], [6.3, 2.827, 10.435], [5.769, 1.821, 17.85], [3.273, 7.264, 21.471], [4.692, 10.752, 17.82], [5.799, 7.264, 21.672], [4.682, 2.012, 21.959], [0.873, 5.515, 23.484], [5.736, 7.026, 13.994], [8.522, 10.763, 21.476], [7.27, 10.763, 23.059], [9.932, 5.513, 21.959], [8.565, 9.013, 23.432], [9.662, 7.353, 15.896], [0.874, 9.01, 23.485], [3.926, 7.173, 18.903], [1.055, 10.035, 16.364], [9.011, 3.358, 14.075], [10.175, 7.54, 17.931], [10.184, 0.542, 17.722], [7.125, 5.162, 19.212], [8.521, 7.263, 21.476], [0.549, 7.262, 21.665], [6.122, 5.513, 23.484], [6.671, 1.269, 16.186], [4.698, 2.022, 19.794], [4.685, 5.512, 21.955], [6.12, 2.012, 23.485], [3.268, 3.758, 21.472], [3.313, 2.014, 23.435], [1.902, 6.7, 19.144], [8.518, 3.766, 21.475], [7.676, 9.734, 18.035], [5.801, 10.764, 21.666], [8.51, 0.782, 14.495], [7.65, 7.862, 15.968], [6.244, 5.941, 16.013], [0.556, 3.001, 15.925], [1.46, 8.052, 15.631], [3.422, 6.722, 16.924], [2.765, 3.082, 15.608], [0.855, 8.341, 19.26], [6.842, 2.487, 14.213], [1.896, 4.085, 18.154], [7.394, 3.894, 16.022], [4.217, 5.476, 12.721], [8.649, 5.894, 17.088], [3.025, 0.399, 12.224], [2.15, 1.934, 19.523], [8.951, 5.011, 12.753], [7.932, 7.252, 18.952], [2.182, 1.299, 17.005], [10.267, 1.318, 13.227], [9.226, 5.917, 14.535], [2.791, 5.637, 14.694], [8.147, 2.063, 12.173]]}, "run_times": ["melt and quench of 2 cells with the learned potential PET-MAD, 64 runs (166 atoms): 3,061 to 6,061 s each on 4 vCPUs (AMD EPYC, Intel Xeon).", "r²SCAN relaxation, 127 runs (166 atoms): 162 to 914 s each on 16 vCPUs (AMD EPYC, Intel Xeon).", "HSE06 single point, 4 runs (166 atoms): 492 to 948 s each on 16 vCPUs (AMD EPYC, Intel Xeon)."]}